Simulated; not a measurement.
{"formula": "Ba5Ta4O15", "space_group": "P-3m1", "property": "relaxed structure and ground state", "method": {"name": "AM05", "program": "VASP 6.6.1", "in_general": "The crystal is relaxed with density functional theory in VASP, a plane-wave PAW code, using AM05, a GGA functional, with spin. DFT starts from a learned potential's guess (PET-MAD or PET-OMat) where that lies near the starting structure, and from the starting structure too where the guess goes far. A few collinear magnetic orders are tried wherever a moment survives, and the relaxation keeps the starting symmetry unless such an order lowers it. All this is at 0 K, for perfectly ordered crystals, without zero-point energy, spin–orbit coupling, a Hubbard U or long-range dispersion forces. VASP gives the energies, forces and stresses, and our own optimiser moves the atoms and the cell, with the stress corrected for the finite cutoff."}, "structure": {"cell": {"a": 5.775, "c": 11.813}, "sites": [["Ba", "1a", 0, 0, 0], ["Ba", "2d", "1/3", "2/3", 0.2121], ["Ba", "2d", "1/3", "2/3", 0.5674], ["Ta", "2c", 0, 0, 0.3133], ["Ta", "2d", "1/3", "2/3", 0.8965], ["O", "3e", 0.5, 0, 0], ["O", "6i", 0.1642, 0.8358, 0.3863], ["O", "6i", 0.1682, 0.8318, 0.8093]], "relaxed_in": "AM05", "starting_structure": "a measured one from the Crystallography Open Database", "before_relaxation": {"space_group": "P-3m1", "cell": {"a": 5.789, "c": 11.82}, "sites": [["Ba", "1a", 0, 0, 0], ["Ba", "2d", "1/3", "2/3", 0.2128], ["Ba", "2d", "1/3", "2/3", 0.5696], ["Ta", "2c", 0, 0, 0.3141], ["Ta", "2d", "1/3", "2/3", 0.8971], ["O", "3e", 0.5, 0, 0], ["O", "6i", 0.1641, 0.8359, 0.3841], ["O", "6i", 0.1679, 0.8321, 0.8078]]}}, "values": {"volume_Å3_per_atom": 14.22, "density_g_per_cm3": 8.03, "band_gap_eV": 3.12, "least_direct_gap_eV": 3.15, "magnetic_order": "none"}, "measured": ["Measured at 298 K: a = 5.789 Å and c = 11.820 Å (Hojamberdiev et al., Dalton Transactions, 2016; COD 7039792). The relaxed volume is 0.5% smaller. In the measured cell, the relaxed fractional coordinates put every atom within 0.03 Å of its measured place."], "notes_on_the_results": {"notes": ["Relaxed Ba₅Ta₄O₁₅: space group P-3m1, 24 atoms in the primitive cell, 14.22 Å³ per atom, 8.03 g/cm³", "Neighbours: Ba1 and Ba2 have 12 O at 2.66 to 3.01 Å [BaO₁₂ cuboctahedron]. Ba3 has 12 O (3 at 2.73, 6 at 2.94 and 3 at 3.30 Å) [BaO₁₂ anticuboctahedron]. Ta1 has 6 O (3 at 1.85 and 3 at 2.22 Å) [TaO₆ octahedron, uneven bonds, angles 82 to 100°]. Ta2 has 6 O (3 at 1.95 and 3 at 2.07 Å) [TaO₆ octahedron, angles 88 to 95°]. O1 has 2 Ta at 2.07 Å (180° apart) and 4 Ba (2 at 2.89 and 2 at 3.01 Å). O2 has 1 Ta at 1.85 Å and 4 Ba (1 at 2.66, 1 at 2.73 and 2 at 2.94 Å). O3 has 2 Ta at 1.95 and 2.22 Å (171° apart) and 4 Ba (1 at 2.81, 2 at 2.90 and 1 at 3.30 Å). The shortest Ba–Ta distance is 3.54 Å and Ba–Ba 3.69 Å.", "Elemental O couldn't be calculated in AM05, so there is no formation energy.", "Magnetism: no moments survive from a start with parallel spins.", "Band gap (AM05): 3.12 eV, indirect, from A to Γ. At their nearest, the two edges' k-points lie 0.27 Å⁻¹ apart. The least direct gap is 3.15 eV, at A."]}, "run_times": {"this_calculation": ["VASP, AM05 single point, 2 runs (24 atoms): 2.7 min (75 k-points) and 25 min (36 k-points, spin-polarised, light settings) on 32 vCPUs.", "The learned potential PET-OMat, finite-difference Hessian to precondition DFT's relaxation (24 atoms): 13 s on 4 vCPUs (Intel Xeon).", "VASP, AM05 relaxation (24 atoms, 36 k-points, 3 steps): 3.4 min on 32 vCPUs (AMD EPYC).", "VASP, AM05 single point with band energies (24 atoms, 36 k-points, bands at 56 k-points): 3.5 min on 32 vCPUs (Intel Xeon).", "Together these used 19 vCPU-hours."]}}